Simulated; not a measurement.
{"step": "CHCCHC* + O* → CCHCC* + OH*", "face": "Co(0001)", "about": "Part of a network of reactions for the thermal atomic layer deposition of Co on itself. The slab was cut from the crystal at rev-vdW-DF2's lattice (a = 2.478, c = 4.003 Å), and is 6.0 Å thick, with its lowest 50% of atoms held. It's a magnet in rev-vdW-DF2, with up to 1.7 μB on an atom, and the learned potentials that proposed its structures take no spin. In rev-vdW-DF2's tests of this slab with Cl, CO and an adatom, a finer k-mesh than the energies' moved an energy of adsorption by up to 0.02 eV (1.2%), a wider cell (where the site was the same) by 0.01 eV (0.7%), and more held layers by 0.02 eV (0.9%), where the percentages are of those energies' mean size. r²SCAN+rVV10 makes the clean slab a stronger magnet than rev-vdW-DF2 does (1.80 μB an atom against 1.67), and can stand apart on it: counted from CH₄ and H₂, it puts a C atom 0.67 eV higher, against at most 0.13 on the pure metals without spin.", "method": "Plane-wave PAW DFT in our DFT code. rev-vdW-DF2 made the structures and vibrations, from starts that learned potentials proposed, and r²SCAN+rVV10, optB88-vdW and RPBE are single points on those structures. optB88-vdW is close kin to rev-vdW-DF2, so their agreement shows little, and RPBE has no dispersion, so it binds large fragments too weakly. A star marks what is adsorbed. Each fragment is alone in its cell on a clean face, where a film that grows is crowded and rough. Energies are electronic, with no zero-point energy unless they say so. The slab is Co64, with its lowest 32 atoms held, in a cell of 0.85 nm² by 22.5 Å, with a dipole correction. Its k-mesh is 2×2 shifted for structures and 3×3 shifted for energies, which are extrapolated from a Gaussian smearing of 0.2 eV. Each energy had a search for lower electronic states. rev-vdW-DF2's also tested for a magnet, and the other methods have spin only where it found one. Wavenumbers are with the slab held still, so by the reduced mass the stretch of a bond to one of its atoms is too low, by up to about half where that atom is much the lighter. Reactants and products are each at their lowest found, and apart, from runs that aren't among those timed here. Atoms count as bonded within 1.22 times the sum of their covalent radii plus 0.1 Å, and hollows of different stacking aren't told apart.", "search": "The learned potential PET-MAD began 18 scans and 40 guesses with the bonds half made, and refined the lowest, which it also tried at 24 other places. Another learned potential climbed from 32 copies of the lowest tops. DFT tried 3 of the lowest paths, and a lower one may exist. Moves between sites and conformers are taken to be faster than the step. One calculator jumped between all these structures, which is the likely cause of any warning on its trajectory's energy.", "known_errors": ["Against 15 barriers of small molecules on Ru, Rh, Ir and NiAl, derived from measurements (three are those of functionals that match molecular beams, one of them RPBE), the mean absolute error was 0.41 eV (46% of the mean size) in rev-vdW-DF2, 0.50 (55%) in r²SCAN+rVV10, 0.35 (39%) in optB88-vdW and 0.16 (18%) in RPBE. On average rev-vdW-DF2 put the 7 from the gas 0.56 eV (77%) too low, the 5 splittings on the surface 0.29 eV (31%) too low and the 3 recombinations 0.28 eV (22%) too high. In rev-vdW-DF2, 29 differences between them of over 0.2 eV (0.87 on average) were 58% off, and 86% had the right sign. So rev-vdW-DF2 missed our pass mark (0.2 eV and 25%, with differences under 50% off and 85% right in sign). RPBE met it. Trends between faces are barely tested. No measured case had a halogen, a precursor or a large ligand, or was on Mo or a silicide.", "A random 162 steps were searched again on PET-MAD alone, about three times as hard and from another seed. In rev-vdW-DF2 its top was over 0.1 eV lower (about 14% of a typical barrier) in 24, and that much higher in 11. Only 10 of the lower ones were converged saddles that lead to the products, and those were at most 0.5 eV lower.", "As a test of the program alone, VASP made r²SCAN+rVV10 single points on the same structures for 1099 steps of smaller fragments without spin. Its barriers differed from our DFT code's by a mean 0.004 eV (0.6% of their mean size), and by at most 0.03."], "outcome": "The top is a saddle that was converged on DFT's forces, with a negative curvature along its mode. DFT relaxations from its two sides gave the structures before and after it. Those could stop at 0.05 eV/Å, so either may be a shelf and no true minimum.", "top_above_the_reactants_eV": {"rev-vdW-DF2": 1.58, "r²SCAN+rVV10": 1.49, "optB88-vdW": 1.61, "RPBE": 1.59, "range": "0.12 eV, 8% of their mean size (0.12 eV without RPBE)"}, "reaction_energy_eV": {"rev-vdW-DF2": 0.68, "r²SCAN+rVV10": 0.37, "optB88-vdW": 0.67, "RPBE": 0.66, "range": "0.31 eV, 52% of their mean size (0.31 eV without RPBE)", "signs": "agree"}, "rates": {"about": "By transition-state theory, at kT/h over the highest in free energy of the top and the two sides, with no tunnelling, diffusion or count of equivalent paths. Where two fragments meet, a constant is per site, and is to be multiplied by both coverages. The adsorbate's atoms vibrate harmonically on a rigid slab, with imaginary modes and those under 50 cm⁻¹ raised to that, which understates the entropy of what is loosely bound.", "°C": [200, 300, 400], "forward": {"rev-vdW-DF2_zero_point_change_to_the_top_eV": -0.15, "rev-vdW-DF2_prefactor_over_the_top_at_300_°C_per_s": "1.5e+13", "log10_rate_constant_per_s": {"rev-vdW-DF2": [-2.1, 0.6, 2.5], "r²SCAN+rVV10": [-1.2, 1.4, 3.2], "optB88-vdW": [-2.5, 0.3, 2.3], "RPBE": [-2.2, 0.5, 2.5], "range": [1.3, 1.1, 0.9], "range_without_RPBE": [1.3, 1.1, 0.9]}}, "backward": {"rev-vdW-DF2_zero_point_change_to_the_top_eV": -0.13, "rev-vdW-DF2_prefactor_over_the_top_at_300_°C_per_s": "5.9e+12", "log10_rate_constant_per_s": {"rev-vdW-DF2": [4.6, 6.1, 7.1], "r²SCAN+rVV10": [2.3, 4.1, 5.4], "optB88-vdW": [4.1, 5.7, 6.7], "RPBE": [4.3, 5.8, 6.8], "range": [2.3, 2.0, 1.7], "range_without_RPBE": [2.3, 2.0, 1.7]}}}, "in_rev-vdW-DF2": {"apart": {"CHCCHC*": "C to 3 Co (×3); C to 1 Co", "O*": "O to 3 Co", "CCHCC*": "C to 3 Co (×3); C to 1 Co", "OH*": "O to 3 Co"}, "along_the_path": {"before": {"eV_against_the_top_on_the_structures_mesh": -1.29, "parting_C5–H6_Å": 1.1, "forming_H6–O7_Å": 2.64, "bonded": "C to 3 Co (×3); C to 1 Co; O to 3 Co"}, "top": {"eV_against_the_top_on_the_structures_mesh": 0.0, "parting_C5–H6_Å": 1.43, "forming_H6–O7_Å": 1.25, "bonded": "C to 3 Co (×3); C to 1 Co; O to 3 Co"}, "after": {"eV_against_the_top_on_the_structures_mesh": -0.82, "parting_C5–H6_Å": 3.91, "forming_H6–O7_Å": 0.97, "bonded": "C to 3 Co (×3); C to 1 Co; O to 3 Co"}}, "at_the_top": {"bonds_to_the_slab_Å": {"C1–Co(s)": [1.86, 1.88, 1.92], "C2–Co(s)": [2.08], "C4–Co(s)": [1.99, 2.12, 2.27], "C5–Co(s)": [2.01, 2.04, 2.05], "O7–Co(s)": [1.9, 1.93, 2.13]}, "own_bonds_Å": {"C1–C2": 1.43, "C2–H3": 1.09, "C2–C4": 1.43, "C4–C5": 1.35, "H6–O7": 1.25}, "bader_charge_e": -1.88, "bader_charges_e": {"C1": -0.5, "C2": -0.02, "H3": 0.08, "C4": -0.37, "C5": -0.5, "H6": 0.45, "O7": -1.02}, "work_function_eV": {"clean": 5.21, "with_it": 5.02}, "d_band_centre_of_the_bonded_atoms_when_clean_eV": -1.39, "moment_of_the_cell_μB": {"clean": 106.89, "with_it": 104.16}, "largest_move_of_a_slab_atom_Å": 0.13, "wavenumbers_cm-1": "1630i 206 225 270 300 326 352 401 420 448 475 498 604 787 908 1032 1122 1242 1315 1552 3034", "structure_Å": "C1 0.00 0.00 1.23; C2 0.28 1.14 2.04; H3 -0.35 1.47 2.88; C4 1.37 1.92 1.54; C5 2.41 2.77 1.45; H6 3.79 2.78 1.81; O7 4.98 2.70 1.41; Co(s) -1.29 -0.73 0.10; Co(s) 1.23 -0.77 0.03; Co(s) -0.06 1.50 0.03; Co(s) 2.45 1.35 -0.03; Co(s) 1.19 3.63 0.05; Co(s) 3.60 3.62 0.07; Co(s) 4.96 1.35 0.07; Co(s) 6.13 3.58 0.13"}}, "doubts": ["Some of these results are doubtful; see the notes after them."], "notes_on_the_results": {"doubts": ["CCHCC* changes the cell's moment by -3.0 μB in rev-vdW-DF2, but by -1.0 in r²SCAN+rVV10, so their magnetic states may differ.", "The top changes the cell's moment by -2.7 μB in rev-vdW-DF2, but by -0.5 in r²SCAN+rVV10, so their magnetic states may differ."]}, "run_times": ["a search for a fragment's poses with the learned potential PET-MAD (70 atoms): 312 s on 16 vCPUs (Intel Xeon).", "a search for a step's saddles with the learned potential PET-MAD (71 atoms): 1,019 s on 16 vCPUs (AMD EPYC).", "rev-vdW-DF2 search for a saddle and its ends in our DFT code, with the learned potential PET-MAD choosing the steps, 2 runs (71 atoms): 743 to 1,720 s each on 16 vCPUs (AMD EPYC, Intel Xeon).", "rev-vdW-DF2 relaxation of a slab in our DFT code (64 atoms): 82 s on 16 vCPUs (Intel Xeon).", "rev-vdW-DF2 single point on a slab in our DFT code, with a search for lower electronic states, 3 runs (64 to 71 atoms): 138 to 294 s each on 16 vCPUs (Intel Xeon).", "r²SCAN+rVV10 single point on a slab in our DFT code, with a search for lower electronic states, 2 runs (64 to 71 atoms): 241 to 951 s each on 16 vCPUs (AMD EPYC, Intel Xeon).", "optB88-vdW single point on a slab in our DFT code, with a search for lower electronic states, 2 runs (64 to 71 atoms): 277 to 385 s each on 16 vCPUs (Intel Xeon).", "RPBE single point on a slab in our DFT code, with a search for lower electronic states, 2 runs (64 to 71 atoms): 124 to 141 s each on 16 vCPUs (AMD EPYC).", "searches for saddles and their ends with a learned potential, and not DFT (71 atoms): 9 s on one shared H100.", "rev-vdW-DF2 force constants of an adsorbate by finite differences in our DFT code, 2 runs (71 atoms): 397 to 1,465 s each on 16 vCPUs (AMD EPYC, Intel Xeon)."]}